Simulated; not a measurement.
{"formula": "Sc2Pd2Zn3", "space_group": "C2/m", "property": "orbital make-up of the electronic states", "method": {"name": "r²SCAN, with Löwdin's projections of the states", "program": "our DFT code", "known_error": "In our tests on 61 crystals, our DFT code and VASP agreed within 0.05 eV on a centre and 1 point on a share nine times in ten, but another choice of orbitals often changes a share by 10 to 60% of itself, and typically moves a centre by 0.1 eV, or by 0.3 for an early metal's d and 0.7 for a metal's p."}, "notes": ["Our DFT code projects the states on free atoms' orbitals, made orthogonal by Löwdin's method, and our own script averages over energy, so counts and shares are approximate.", "A shell's centre is the mean energy of the middle 80% of its filled states, over all its element's atoms, and its marks are the means around their 10% and 90% points. Its count includes its share of the bonds, so a formally empty shell has one too.", "In our tests against measurement (in arXiv:1505.05245 and arXiv:2007.11150), r²SCAN put the d states of Zn and Cd 1.6 to 3.2 eV too high.", "Energies are from the Fermi level, and states are counted down to −12 eV, or −17 for Sc 3d and Zn 3d. A shell may have gaps between its marks, so its centre is a mean and needn't be a level. Weight in a distant band can pull a mark far out, and the centre too.", "Densities of states are of both spins, and are converged to about 5%, except beside narrow peaks and in dips. Those at the Fermi level are averaged over about 0.1 eV, so beside a steep edge they take in its tail.", "The d shell of Sc is wide enough to take in part of the neighbours' states, so its weight in the filled states and at the Fermi level can be too high."], "caution": "Some of these results are doubtful; see the notes after them.", "structure": {"cell": {"a": 9.075, "b": 4.211, "c": 6.537, "beta": 110.22}, "sites": [["Sc", "4i", 0.3567, 0, 0.2335], ["Pd", "4i", 0.353, 0, 0.8012], ["Zn", "2a", 0, 0, 0], ["Zn", "4i", 0.1189, 0, 0.4368]], "relaxed_in": "r²SCAN", "starting_structure": "a calculated one from the Alexandria database"}, "values": {"filled_shells": {"Sc 3d": {"electrons_per_atom": 1.9, "centre_eV": -2.05, "lower_mark_eV": -5.3, "upper_mark_eV": -0.2}, "Pd 4d": {"electrons_per_atom": 9.4, "centre_eV": -3.67, "lower_mark_eV": -5.0, "upper_mark_eV": -2.6}, "Zn 3d": {"electrons_per_atom": 10.0, "centre_eV": -7.42, "lower_mark_eV": -7.8, "upper_mark_eV": -7.0}}, "states_at_the_fermi_level_per_eV_per_atom": 0.53, "mean_states_per_eV_per_atom_in_ranges_from_the_fermi_level": {"−1.5 to 0 eV": 0.45, "−0.3 to 0 eV": 0.52, "0 to 0.3 eV": 0.56, "0 to 1.5 eV": 0.58}, "shares_at_the_fermi_level_percent": {"Sc 3d": 52, "Pd 4d": 6, "Zn 3d": 1, "the rest": 41}, "states_at_the_fermi_level_per_eV_per_atom_of_its_element": {"Sc 3d": 0.97, "Pd 4d": 0.12, "Zn 3d": 0.011}}, "ground_state": {"method": "r²SCAN", "program": "our DFT code", "energy_above_hull_meV_per_atom": 14, "magnetic_order": "none"}, "notes_on_the_results": {"notes": ["Within 1.5 eV of the Fermi level the density of states, per eV and atom and averaged over about 0.1 eV, is highest (0.71) at +0.95 eV. Within 1.5 eV of the Fermi level it is lowest (0.38) at −1.30 eV.", "The rest of the states lies in shells that aren't named, such as most elements' outer s, or in no orbital, as between the atoms. At the Fermi level it is so large that the named shells are a poor description. Most metals' empty p shells aren't projected on, so their neighbours' counts and shares take in part of that weight."]}, "run_times": {"this_property": ["Our DFT code, r²SCAN single point with density of states (7 atoms, 600 k-points, 3,179-point k-mesh for the density of states): 31 s on 16 vCPUs (AMD EPYC)."]}}